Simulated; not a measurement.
{"what": "The passage of one Kr atom from the gas through graphene with a six-atom hole (one ring) whose 6 rim atoms are replaced by N.", "series": ["Gases through graphene with a six-atom hole (one ring) whose 6 rim atoms are replaced by N (the gas changes)", "Kr through openings in graphene (the opening changes)"], "method": "Plane-wave PAW DFT in VASP 6.6.1, with Gaussian smearing of 0.05 eV, and a correction of the energy for the cell's dipole. Structures, and every value that names no other method, are from r²SCAN+rVV10 on a shifted 2×2 k-mesh, at its own lattice constant. Structures, paths and vibrations are on quicker settings (450 eV, coarser grids and softer datasets), and the values under energies are single points at 500 eV. At each minimum and top the next lower total moment was tried too. So was the next higher, if the free guest and the empty sheet have that much, if moments were opposed, or if the gap for turning a spin was under 1.2 eV. Where a low-lying state had two or more unpaired electrons on separate atoms, one start with those opposed was tried as well. The values of HSE06+D3(BJ), rev-vdW-DF2, RPBE+D3(0) are single points at those structures, from r²SCAN+rVV10's lowest spin state and any of another total within 0.4 eV, and not their own minima or saddles. D3 is added by the library dftd3, with no three-body term. Each value under energies includes the change that r²SCAN+rVV10 gave on a shifted 4×4 k-mesh. The periodic cell is neutral, with one guest, and the sheet free-standing, with no substrate or field. Spin is collinear, with no spin–orbit coupling. Energies are static, with no zero-point or thermal terms, except where they say so.", "search": "The learned potential PET-MAD-S 1.6 proposed the structures. It relaxed the gas from 36 random places and turns within the sheet, each at a fixed height and within 3.0 Å of the defect's middle, and from ten above it. From 1 of the lowest of those in which the gas and the sheet stayed whole, it pulled the gas out to both sides, which gave 1 whole way through. r²SCAN+rVV10 followed the lowest from end to end, by our own optimiser: each image was relaxed across the path, with a spring to its proposed place, and the saddles of any highest humps were then converged with no spring. A saddle's order was tested only in the gas's own vibrations. Minima were relaxed in r²SCAN+rVV10 with every atom free and the cell fixed. No way was tried on which the gas comes out in pieces or changes atoms with the sheet, and reactions weren't searched for, so a lower route or minimum may exist.", "lab_check": "This kind missed four of its five marks against measurements, in r²SCAN+rVV10, one of them only for want of two rates. The barriers out of bilayer silica's cage for Ar, Kr and Xe are 1% under, 11% over and 22% over those that we infer from release temperatures on Ru (Zhong et al., Adv. Funct. Mater. 29, 1806583), so their rise from Ar to Xe is 57% too steep. Ten wells on graphene are 19% deeper in all than values scaled from graphite's, and neon's twice as deep. Three wells' heights are within 4%. Of twelve measured limits on rates through perfect sheets, ten are met, and for two we have no rate. We found no measured barrier for a known vacancy, boundary or hole, so those are unchecked.", "known_errors": "The search can miss a lower path or minimum. Eight random cases were searched again, harder and from another seed: seven gave the same within 2 meV, and one a top 16% higher. In cells 1.8 times as large, three cases on graphene and h-BN had tops and wells within 7%. The other functionals are at the main one's lattice constant, so part of their spread is strain. In graphene and h-BN, RPBE gains about 0.8 eV for each Å by which the sheet's bonds lengthen in all, which can be most of a low barrier, and rev-vdW-DF2 a third of that. On the chalcogenides that turns the relaxations' noise into up to 0.01 eV, or all of helium's well. ", "definitions": "Energies count from the free, relaxed gas and the empty sheet, unless they say otherwise. The path runs from above the sheet to below it. A height is that of the gas's centre of mass over the sheet's middle plane, as that lies about the opening. A well is a minimum in which the gas is whole, and none of its atoms lies within 1.2 times their covalent radii's sum of one of the sheet's. A minimum that fails that test counts as bonded, but for a noble gas's. The energy that is simply called the well's is that of the lowest before the path's first hump, or where the faces are alike, of any deeper one after its last, whose mirror image would come first. One within the opening is any between the first and last humps, and can lie outside the sheet. The contacts are the shortest, and the tightest for the atoms' covalent radii, and needn't be whole shells. An element's widening is the mean move, away from the gas and within the sheet's plane, of its atom that is nearest to the gas and any up to 0.3 Å further.", "empty_sheet": {"cell": "C60N6", "lattice_constant_A": 2.456, "faces_are_alike": true, "widest_straight_channel_radius_to_the_nuclei_A": 2.84, "buckling_A": 0.0, "cell_moment_muB": 0, "about": "It was relaxed from the lowest form that an earlier search, in our DFT code, had found from starts near the plain cut. One whose atoms have hopped to other sites could be lower.", "largest_move_as_the_opening_relaxed_A": 0.07}, "free_gas": {"moment_muB": 0}, "energies": {"top_over_the_free_gas_eV": {"r²SCAN+rVV10": 1.15, "HSE06+D3(BJ)": 1.1, "rev-vdW-DF2": 1.22, "RPBE+D3(0)": 1.48}, "well_over_the_free_gas_eV": {"r²SCAN+rVV10": -0.189, "HSE06+D3(BJ)": -0.195, "rev-vdW-DF2": -0.176, "RPBE+D3(0)": -0.15}, "top_over_the_well_eV": {"r²SCAN+rVV10": 1.34, "HSE06+D3(BJ)": 1.3, "rev-vdW-DF2": 1.39, "RPBE+D3(0)": 1.63}}, "agreement": {"top_over_the_free_gas": "The 4 functionals span 0.38 eV (33% of r²SCAN+rVV10's value), and agree on the sign.", "well_over_the_free_gas": "The 4 functionals span 0.045 eV (24% of r²SCAN+rVV10's value), and agree on the sign."}, "the_gas's_vibrations_per_cm": {"about": "Harmonic, with the sheet held still, and negative where imaginary. Those under about 100 are within the noise.", "at_the_top": [154, 161], "along_the_path": -111}, "what_zero_point_energy_would_add_to_the_top_eV": 0.02, "rates": {"about": "Passages a second through one opening, from the gas at 1 bar, by harmonic transition-state theory with no tunnelling: the prefactor times exp(−top/kT). The prefactor has the ideal gas's free energy, and its vibrations and zero-point energy, free and at the top, with the sheet held still and soft or imaginary modes taken as at least 50 cm⁻¹. It counts one saddle, however many alike there are, and assumes that the opening is empty, so it's rough, by a factor of ten or more. A method whose rate would exceed that at which the gas arrives at the channel is left out.", "at_25_C": {"the_gas's_entropy_J_per_mol_K": 164, "log10_of_arrivals_per_s": 8.6, "log10_of_the_prefactor_per_s": 5.5, "log10_of_the_rate_per_s": {"r²SCAN+rVV10": -13.9, "HSE06+D3(BJ)": -13.1, "rev-vdW-DF2": -15.1, "RPBE+D3(0)": -19.5}, "spread_in_decades": 6.4}, "at_400_C": {"the_gas's_entropy_J_per_mol_K": 181, "log10_of_arrivals_per_s": 8.4, "log10_of_the_prefactor_per_s": 5.7, "log10_of_the_rate_per_s": {"r²SCAN+rVV10": -2.9, "HSE06+D3(BJ)": -2.5, "rev-vdW-DF2": -3.4, "RPBE+D3(0)": -5.4}, "spread_in_decades": 2.8}}, "well_before_the_top": {"height_A": 2.27, "from_the_axis_A": 0.01, "closest_contacts_A": ["Kr to N 3.63", "Kr to N 3.63", "Kr to N 3.64", "Kr to N 3.64", "Kr to N 3.65", "Kr to N 3.65"], "bader_charge_e": 0.0, "largest_move_of_a_sheet_atom_A": 0.01, "cell_moment_muB": 0}, "top_of_the_path": {"height_A": 0.0, "from_the_axis_A": 0.0, "closest_contacts_A": ["Kr to N 2.87", "Kr to N 2.87", "Kr to N 2.88", "Kr to N 2.87", "Kr to N 2.88", "Kr to N 2.88"], "bader_charge_e": -0.01, "widening_A": {"N": 0.04}, "largest_move_of_a_sheet_atom_A": 0.04, "cell_moment_muB": 0, "energy_of_deforming_the_sheet_alone_eV": 0.06}, "path": {"about": "In r²SCAN+rVV10 on the quicker settings and the coarser mesh, with the smearing's entropy. Here energies count from the first image, in which the gas is already near the sheet, at about -0.13 eV from the free gas. The images include the saddles that were climbed. The others are only roughly relaxed, on springs, and can lie a few per cent over those. Of two humps that mirror each other only one was climbed.", "images_height_A": [3.0, 2.46, 1.91, 1.37, 0.82, 0.0, -0.82, -1.36, -1.91, -2.45, -3.0], "images_eV": [0.0, -0.05, -0.03, 0.18, 0.64, 1.3, 0.65, 0.19, -0.03, -0.05, 0.0], "saddles": [{"height_A": 0.0, "eV": 1.3}]}, "structures": {"about": "Cartesian positions in Å, from r²SCAN+rVV10, of the guest and then of 24 of the sheet's atoms about its way.", "cell": [[14.737, 0.0, 0.0], [-7.368, 12.762, 0.0], [0.0, 0.0, 14.0]], "empty": ["C -1.17 3.50 0.00", "N 0.00 2.84 0.00", "C -1.22 4.94 0.00", "C 2.45 -2.76 0.00", "N 2.46 -1.42 0.00", "N 2.46 1.42 0.00", "C 3.62 0.74 0.00", "C 1.17 3.50 0.00", "C 2.45 2.76 0.00", "C 1.22 4.94 0.00", "C 3.62 -0.74 0.00", "C 4.89 -1.41 0.00", "C 4.89 1.41 0.00", "C 3.67 3.53 0.00", "C -3.62 0.74 0.00", "C -2.45 -2.76 0.00", "C -1.17 -3.50 0.00", "C -3.62 -0.74 0.00", "N -2.46 -1.42 0.00", "N -2.46 1.42 0.00", "C -3.67 3.53 0.00", "C -2.45 2.76 0.00", "N 0.00 -2.84 0.00", "C 1.17 -3.50 0.00"], "well_before_the_top": ["Kr 0.01 0.00 2.27", "C -1.17 3.50 0.00", "N 0.00 2.84 -0.01", "C -1.22 4.94 0.00", "C 2.45 -2.76 0.00", "N 2.46 -1.42 -0.01", "N 2.46 1.42 -0.01", "C 3.62 0.74 -0.01", "C 1.17 3.50 -0.01", "C 2.45 2.76 -0.01", "C 1.22 4.94 0.00", "C 3.62 -0.74 -0.01", "C 4.89 -1.41 0.00", "C 4.89 1.41 0.00", "C 3.67 3.53 0.00", "C -3.62 0.74 0.00", "C -2.45 -2.76 0.00", "C -1.17 -3.50 0.00", "C -3.62 -0.74 0.00", "N -2.46 -1.42 -0.01", "N -2.46 1.42 -0.01", "C -3.67 3.53 0.00", "C -2.45 2.76 0.00", "N 0.00 -2.84 -0.01", "C 1.17 -3.50 0.00"], "top_of_the_path": ["Kr 0.00 0.00 0.00", "C -1.17 3.52 0.00", "N 0.00 2.88 0.00", "C -1.22 4.95 0.00", "C 2.46 -2.77 0.00", "N 2.49 -1.44 0.00", "N 2.49 1.44 0.00", "C 3.63 0.75 0.00", "C 1.17 3.52 0.00", "C 2.46 2.77 0.00", "C 1.22 4.95 0.00", "C 3.63 -0.75 0.00", "C 4.90 -1.41 0.00", "C 4.90 1.41 0.00", "C 3.67 3.54 0.00", "C -3.63 0.75 0.00", "C -2.46 -2.77 0.00", "C -1.17 -3.52 0.00", "C -3.63 -0.75 0.00", "N -2.49 -1.44 0.00", "N -2.49 1.44 0.00", "C -3.67 3.53 0.00", "C -2.46 2.77 0.00", "N 0.00 -2.88 0.00", "C 1.17 -3.52 0.00"]}, "run_times": ["r²SCAN+rVV10 relaxations of the perfect sheet's unit in VASP, at eight lattice constants (2 atoms): 292 s on 8 vCPUs (AMD EPYC).", "r²SCAN+rVV10 relaxation in VASP, with any trials of other spin states, 5 runs (66 to 67 atoms): 354 to 1,359 s each on 16 vCPUs (AMD EPYC, Intel Xeon).", "a search for resting places and paths, by the learned potential PET-MAD-S 1.6 (67 atoms): 111 s on 8 vCPUs (Intel Xeon).", "r²SCAN+rVV10 relaxation of one image across its path, in VASP, 12 runs (67 atoms): 188 to 611 s each on 16 vCPUs (AMD EPYC, Intel Xeon).", "r²SCAN+rVV10 search for a saddle in VASP, with the guest's vibrations and any trials of other spin states there (67 atoms): 1,947 s on 16 vCPUs (AMD EPYC).", "single points in VASP, with any trials of other spin states, by r²SCAN+rVV10, rev-vdW-DF2, RPBE+D3(0), 3 runs (66 to 67 atoms): 1,938 to 5,742 s each on 16 vCPUs (AMD EPYC, Intel Xeon).", "single points in VASP, with any trials of other spin states, by r²SCAN+rVV10, HSE06+D3(BJ), 3 runs (66 to 67 atoms): 1,402 to 1,931 s each on 32 vCPUs (AMD EPYC, Intel Xeon).", "single points in VASP, with any trials of other spin states, by r²SCAN+rVV10 (66 atoms): 355 s on 16 vCPUs (AMD EPYC).", "single points in VASP, with any trials of other spin states, by r²SCAN+rVV10, rev-vdW-DF2, RPBE+D3(0) (1 atoms): 189 s on 8 vCPUs (AMD EPYC).", "single points in VASP, with any trials of other spin states, by r²SCAN+rVV10, HSE06+D3(BJ) (1 atoms): 128 s on 8 vCPUs (AMD EPYC).", "single points in VASP, with any trials of other spin states, by r²SCAN+rVV10 (1 atoms): 73 s on 8 vCPUs (AMD EPYC)."]}